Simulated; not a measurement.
{"formula": "ScBO3", "space_group": "R-3c", "property": "point defect", "of": {"defect": "Cl on O's site"}, "method": {"name": "r²SCAN supercell at one k-point, searched from several starting structures in PBEsol, relaxed in VASP, given its energies by single points in our DFT code, corrected for its size, and set against HSE06's band edges", "program": "VASP 6.6.1 for the supercells' structures, with our DFT code for their energies, our DFT code for the band edges and the permittivity, and pydefect 0.10.1 for the correction", "known_error": "Twenty donors' levels were 0.15 eV from measured ones on average, but the seven deeper than 0.1 eV were 0.4 off and the worst 1.4; formation energies were 0.5 eV off for Schottky and Frenkel pairs, nearly all in halides, and a like calculation of neutral oxygen vacancies was 0.8 eV off. All those tests but the oxygen vacancies' had VASP's energies for the supercells, and not our DFT code's. The cells weren't relaxed again in our DFT code, which would usually change the energies only slightly. A capture's relaxation and emission peak are more sensitive to that."}, "notes": ["Charges from +1 to −1 were calculated, in a supercell of 80 atoms whose images lie 9.5 Å apart. There, at one mean-value k-point, away from Γ, VASP relaxed six defect structures with PBEsol, and then, with r²SCAN, the best at each charge that the defect held. A relaxation stops, often at its first step in the second functional, once it is predicted to gain under 4 meV more in the first or 8 meV in the second, and that gain is counted. One that runs out of steps may have up to 50 meV left. The size correction (after Kumagai and Oba) uses a static permittivity of 12.6 to 13.4 by axis.", "The remaining notes are on the crystal's structure and ground state.", "The gap in r²SCAN is typically 20 to 30% too narrow, by our tests."], "caution": "Some of these results are doubtful; see the notes after them.", "structure": {"cell": {"a": 4.763, "c": 15.302}, "sites": [["Sc", "6b", 0, 0, 0], ["B", "6a", 0, 0, 0.25], ["O", "18e", 0.2893, 0, 0.25]], "relaxed_in": "r²SCAN", "starting_structure": "a measured one from the Crystallography Open Database"}, "values": {"host_band_gap_eV": 6.3, "stable_charges": [1, 0], "further_charges_may_be_stable": true, "transition_levels": [{"charges": "+1/0", "above_valence_band_eV": 5.42, "below_conduction_band_eV": 0.88, "kind": "electron localised at the defect"}], "formation_energy_with_fermi_level_at_valence_band_top_eV": {"+1": -1.4, "0": 4.02}, "formation_energy_with_fermi_level_in_mid_gap_eV": 1.75, "growth_for_these_energies": {"favours_the_defect": "most", "chemical_potentials_from_elements_at_0_K_eV": {"Cl": -2.1, "O": -4.23}, "in_equilibrium_with": ["solid B₆O from the Materials Project", "solid ScCl₃ from the Materials Project", "solid ScOCl (structure by analogy)"]}, "unpaired_electrons": {"+1": 0, "0": 1}, "capture_of_a_carrier": {"charge_before": 0, "captures": "hole", "zero_phonon_line_eV": 5.42, "relaxation_energy_eV": 0.94, "mean_phonon_energy_meV": 85, "huang_rhys_factor": 11.1, "classical_barrier_to_nonradiative_capture_eV": 5.34, "emission_peak_if_radiative_eV": 4.48, "emission_width_at_300_K_eV": 0.69}}, "ground_state": {"method": "r²SCAN", "program": "our DFT code", "energy_above_hull_meV_per_atom": 0, "magnetic_order": "none"}, "notes_on_the_results": {"notes": ["Aligned by the mean electrostatic potential, HSE06's valence-band top lies 0.82 eV below r²SCAN's, and its conduction-band bottom 0.64 eV above r²SCAN's, whose gap is 4.84 eV with the supercell's settings. Unless it is said below, a deep level stays put while those edges move, so its depth changes by that edge's shift.", "The formation energies and levels are from single points in our DFT code with r²SCAN, at the same k-point, on the structures that VASP relaxed: the perfect cell's and the defect's at charges of +1 and 0, and also as the trapped electron distorts it. The elements' energies are our DFT code's too, as the chemical potentials are. The structures, the spins, the orbitals that decide which states count and the relaxation that follows a capture are VASP's. So are r²SCAN's own gap and band edges above, and the energy by which the perfect crystal traps a carrier, which therefore compares only roughly with the energies here.", "At the level (+1/0) the electron is localised on a single Sc (one with 1 Cl and 5 O neighbours). Its energy is taken from the orbital that it fills, in the distorted cell with that orbital empty, since r²SCAN would spread it out, and moves with the conduction-band bottom from r²SCAN to HSE06. It isn't known whether the defect can turn negative, since no starting structure put a second electron into the first one's distortion.", "At a charge of +1, it has 1 B at 1.83 Å and 2 Sc at 2.45 Å, where O had 1 B at 1.38 Å and 2 Sc at 2.13 Å. At a charge of 0 the defect has the localised electron. 84% of its orbital is on one Sc. The Sc's 5 bonds to O, of 1.98 to 2.14 Å, lengthen by between 0.07 and 0.12 Å, and its bond to Cl, of 2.46 Å, shortens by 0.05 Å.", "At a charge of 0 the defect can capture a hole from the valence-band top, which frees 5.42 eV. The atoms then move, by 1.3 amu^½ Å in mass-weighted distance, and give 0.94 eV to phonons, so the emission peaks at 4.48 eV. Of that relaxation, 0.40 eV is the correction for the cell's size, mostly for the ions' polarisation beyond it. The motion and its forces are only those within the cell. By the forces that set off that motion, the phonons' mean energy is 85 meV, and so the Huang–Rhys factor is 11. That makes the band 0.66 eV wide at half its height in the cold, and 0.69 eV at 300 K. The two states' parabolas cross 5.3 eV up, which is the classical barrier to capture without light. Any error in HSE06's gap passes into these energies. Stiff modes rule the phonons' mean energy, so the Huang–Rhys factor is a lower bound. The hole is taken from its band's edge, though by this method it first traps itself in this crystal, by 0.74 eV, which would lower the zero-phonon line by as much. In our tests in GaN, this method's emission peaks were 0.15 to 0.9 eV too low.", "At a charge of −1 the extra electrons spread widely from each of the search's usual starting structures that settled in PBEsol, whose conduction band lies too low. So two distorted starting structures were relaxed again at a k-point where that band lies 0.09 eV higher. None gave a settled structure with those electrons localised in the gap. A DX centre isn't ruled out.", "By this method an electron also traps itself in the perfect crystal, by 0.46 eV, so no more than the rest of its depth binds it to the defect.", "Cl₂ and O₂ are taken as no richer than at 1000 K and 1 bar, and all else is at 0 K. With the Fermi level less than 1.40 eV above the valence-band top its energy is below zero, so it would form until it had pushed the Fermi level back.", "Only the nearest neighbours are listed, so longer bonds may be left out. HSE06 often makes so wide a gap too narrow, by a few tenths of an eV or, in the widest, by over 2 eV, so levels may lie further from one edge or both than is given, and one just inside the true gap may be missed. The edges' error also passes into the formation energies of charged states, and of those with a shallow or localised carrier."]}, "run_times": {"this_property": ["Our DFT code, r²SCAN single point, 5 runs: from 5 s (10 atoms, 108 k-points) to 43 s (80 atoms, 1 k-point, spin-polarised) on 4 vCPUs, summing to 1.9 min.", "Our DFT code, HSE06 single point with band energies (10 atoms, 4×4×4 k-mesh, bands at 1 k-point): 11 s on 16 vCPUs (AMD EPYC).", "Our DFT code, r²SCAN single point with band energies, 2 runs (10 atoms, 196 k-points): 6 s (bands at 18 k-points) and 7 s (bands at 4 k-points) on 4 vCPUs.", "Our DFT code, r²SCAN DFPT Γ-point phonons, permittivity and Born charges with their ground state (10 atoms, 108 k-points, further k-points of its own for the field's response): 11 s on 16 vCPUs (AMD EPYC).", "pydefect, finite-size charge corrections, 9 runs: 2 to 7 s each on 4 vCPUs, summing to 33 s.", "Its runs, timed or not, include those on the perfect crystal, and any on an element, but not those behind its hull of competing phases."]}}